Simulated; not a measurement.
{"formula": "BaRhIrCu", "space_group": "R3m", "property": "Mössbauer parameters", "of": {"nucleus": "193Ir"}, "method": {"name": "r²SCAN", "program": "dft", "known_error": "These runs use the DFT code's usual PAW data, as the ground state did."}, "notes": ["The hyperfine field rests on the calculated magnetic order, leaves out its orbital and dipolar parts, which can be as large, and isn't given as a value. It has hardly been tested at this nucleus, and may be several times off.", "Spin–orbit coupling is left out, which can move the gradients at and beside Ir. In our tests it moved some heavy elements' by next to nothing, and Bi's in Bi₂Se₃ by over half.", "The gradients are those of the magnetic state, whose order, uneven filling of the orbitals or slight distortion can give a site a gradient or an asymmetry that the structure's symmetry forbids.", "The remaining notes are on the crystal's structure and ground state.", "The magnetic orders were compared without spin–orbit coupling, which is strong on Rh and Ir, and can change which is lowest.", "r²SCAN can give a metal moments that are too large, or that the real one lacks, and can choose the wrong order."], "caution": "The crystal's structure or ground state is in some doubt; see the notes after the results.", "structure": {"cell": {"a": 4.362, "c": 16.522}, "sites": [["Ba", "3a", 0, 0, 0], ["Rh", "3a", 0, 0, 0.1837], ["Ir", "3a", 0, 0, 0.5089], ["Cu", "3a", 0, 0, 0.8163]], "relaxed_in": "r²SCAN", "starting_structure": "a calculated one from the Alexandria database"}, "values": {"sites": {"Ir": {"isomer_shift_mm_per_s": 1.44, "quadrupole_splitting_mm_per_s": 2.98, "Vzz_1e21_V_per_m2": 19.3, "asymmetry": 0, "Vzz_axis": "along c", "contact_hyperfine_field_T": null}}}, "ground_state": {"method": "r²SCAN", "program": "dft", "energy_above_hull_meV_per_atom": 36, "magnetic_order": "ferromagnetic", "kind_of_order_is_decided_in_this_method": false}, "notes_on_the_results": {"notes": ["The parameters are for atoms at rest. Velocities are for the γ ray of 73 keV. The splitting has the sign of eQVzz, for the ground level's tabulated quadrupole moment Q of +751 mb (Stone, IAEA, INDC(NDS)-0833, 2021).", "At Ir the calculation gives a contact hyperfine field of −13.1 T, counted as positive along the crystal's net spin moment.", "By Löwdin's projections in the DFT code, Ir's d orbitals hold 8.02 electrons, and dxy + dx²−y² − (dxz + dyz)/2 − dz² is −0.31, with z along the axis of Vzz. These counts move charge from anions to cations, so they compare only between sites with like neighbours, and to about 0.03 electron. A positive imbalance makes Vzz more positive, but uneven p orbitals, which aren't counted, often outweigh it.", "The isomer shift is against Ir metal, from the density at the nucleus by a straight line that is fitted to the measured shifts of 7 sites. So few sites make the known error itself unsure, and five of them are complex ions, which we calculated in salts of our own choice.", "The remaining notes are on the crystal's structure and ground state.", "The magnetic order is undecided, since the lowest states are too close to rank with confidence."]}, "run_times": {"this_property": ["r²SCAN single point with electric field gradients (4 atoms, 12,544 k-points, spin-polarised): 79 s on 16 vCPUs (Intel Xeon).", "r²SCAN single point with electric field gradients on a coarser k-mesh as a check (4 atoms, 5,324 k-points, spin-polarised): 5.2 min on 4 vCPUs (Intel Xeon).", "r²SCAN single point (4 atoms, 2,704 k-points, spin-polarised): 47 s on 16 vCPUs (AMD EPYC).", "Together these used 54 vCPU-minutes."]}}